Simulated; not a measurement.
{"formula": "Y2RuGa3", "space_group": "R-3m", "property": "optical response and colour of a metal", "method": {"name": "r²SCAN", "program": "dft", "known_error": "In our tests on 21 metals, its reflectance near 633 nm missed the measured one by 4 percentage points in the median, but by 19 to 28 in copper, TiN and AuAl₂, and in an earlier test by 38 in VN."}, "notes": ["The spectrum is that of independent particles, without local fields or spin–orbit coupling. The free electrons' damping isn't calculated, but taken as 0.1 eV. The transitions between bands are smeared by 0.1 eV, and their lifetimes, which would smooth peaks and dips, are left out.", "A reflectance is a flat surface's at normal incidence, and the colour is that of its mirror reflection in daylight. They and ε are means over polarisations. The film is free-standing and has that mean ε, and the sunlight is AM1.5G. The sphere is far smaller than the wavelength, and a value for a range is a mean over photon energy.", "The lowest plasmon is taken as the first energy at which ε₁ rises through zero with an ε₂ under 2, or under 5 if that zero is sharp. The strongest peak of energy loss can lie far higher. Over 8 eV ε₁ often grazes zero, so the plasmon can be many eV wide, and another zero could have counted. Its energy hasn't been tested against measurement."], "values": {"unscreened_plasma_energy_of_free_electrons_eV": 4.02, "least_unscreened_plasma_energy_over_polarisations_eV": 3.53, "polarisation_of_plasmon_and_onset": "across c", "lowest_plasmon_eV": 14.76, "interband_onset_eV": null, "reflectance_percent": {"450 nm": 46, "550 nm": 49, "633 nm": 52, "650 nm": 52}, "permittivity_at_633_nm": {"ε1": 0.55, "ε2": 19}, "interband_ε2": {"0.5 eV": 48, "0.75 eV": 40, "1 eV": 36, "1.25 eV": 28, "1.5 eV": 20, "2 eV": 19, "3 eV": 14, "5 eV": 9.7}, "colour_CIELAB": {"L*": 76, "a*": 3, "b*": 4, "C*": 5}, "sunlight_absorbed_by_an_opaque_piece_percent": 44, "daylight_through_a_10_nm_film_percent": 29, "width_of_hyperbolic_range_eV": 0.0, "absorption_of_a_small_sphere_in_water_um2_per_um3": {"400 to 700 nm": 16, "700 to 1350 nm": 6.0}, "mean_interband_ε2_from_800_to_2500_nm": 33}, "structure": {"cell": {"a": 5.425, "c": 13.077}, "sites": [["Y", "6c", 0, 0, 0.3735], ["Ru", "3a", 0, 0, 0], ["Ga", "9d", 0.5, 0, 0.5]], "relaxed_in": "r²SCAN", "starting_structure": "a calculated one from the Alexandria database"}, "ground_state": {"method": "r²SCAN", "program": "dft", "energy_above_hull_meV_per_atom": 67, "magnetic_order": "none"}, "notes_on_the_results": {"notes": ["The free electrons' plasma energy is 4.02 eV (4.2 across c and 3.5 along c). The plasmon is given for light polarised across c, where the crystal conducts best. That polarisation's ε₁ first rises through zero at 1.84 eV, but with an ε₂ of 17 that is too damped to count as a plasmon. The lowest zero that is sharp, or has little loss, is the plasmon at 14.76 eV.", "For light polarised across c, the ε₂ of the transitions between bands is already over 1 at 0.3 eV, the lowest energy that is looked at, so no onset is given. A clear window, in which it stays under 1 just above the plasmon, is looked for only where the plasmon lies under 5 eV.", "At 633 nm, depending on the polarisation, it reflects 51% across c and 54% along c, a contrast of 3 points.", "The absorption of a small sphere of it in water has no strong, clear peak between 0.5 and 5 eV, but rises to 53 μm² per μm³ by 5 eV. The sphere's plasmon needs ε₁ near −3.5 and a small ε₂.", "From 2.96 eV to 3.71 eV, ε₁ is negative for one polarisation and positive for another, and that is the widest of several such stretches. But to count as hyperbolic it has to be larger in size than ε₂ in both, and no such range is 0.05 eV wide. Within that stretch it comes nearest at 3.32 eV, where ε is 2.0 + 12i across c and −1.4 + 12i along c.", "The remaining notes are on the crystal's structure and ground state.", "The crystal lies 67 meV per atom above another structure of this formula, one from Alexandria in space group P6_3/mmc."]}, "run_times": {"this_property": ["r²SCAN single point with independent-particle optics (6 atoms, 8×8×8 k-mesh, 87 bands, k·p interpolation between the k-points): 70 s on 4 vCPUs (Intel Xeon)."]}}